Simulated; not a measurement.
{"formula": "Sc4GeC2Bi", "space_group": "P-6m2", "property": "relaxed structure and formation energy", "method": {"name": "r²SCAN", "program": "dft", "known_error": "On alloys and other crystals with few anions or none in our tests, it missed measured formation enthalpies by 0.05 eV per atom and volumes by 1.5% on average. Its competing phases and elements may have used any of our builds. Put on one zero, their energies agreed within 0.13 meV per atom in nine of ten, but about one magnetic run in fifty ended in another state."}, "notes": ["A learned potential took the relaxation's first steps, and DFT finished it. No distortion of lower symmetry was looked for, except any that an order of spins or orbitals brings, so the crystal may be unstable against one.", "The values with spin–orbit coupling rest on a further run, with no atom moved. All the others leave it out.", "The hull is built from a list of measured and predicted phases of these elements, in the same method. Most of those were relaxed by a learned potential and then loosely by DFT, which in a few left the potential's cell as it was.", "In our tests the cohesive energies of 22 transition metals missed by 0.4 eV per atom on average, and a compound carries its elements' errors in proportion.", "Without spin–orbit coupling, which lowers free atoms of Tl, Pb, Bi and Po, the cohesive energy is too high.", "The states at the Fermi level are averaged over about 0.1 eV.", "A label such as Sc1 counts that element's sites, in the structure's order.", "Our list of phases has no other structure of this formula, so none was compared."], "values": {"formation_energy_eV_per_atom": -0.769, "energy_above_hull_meV_per_atom": 10, "cohesive_energy_eV_per_atom": 5.46, "band_gap_eV": 0.0, "states_at_fermi_level_per_eV_per_atom": 0.33, "unenhanced_sommerfeld_coefficient_mJ_per_K2_per_mol_of_atoms": 0.78, "density_g_per_cm3": 5.68, "volume_Å3_per_atom": 17.74, "magnetic_order": "none", "formation_energy_with_spin_orbit_eV_per_atom": -0.76, "band_gap_with_spin_orbit_eV": 0.0, "states_at_fermi_level_with_spin_orbit_per_eV_per_atom": 0.34, "dimensions_of_bonding": 3, "is_polar": false, "nearest_neighbours_Å": {"Sc–C": 2.26, "Sc–Ge": 2.91, "Sc–Bi": 3.21}, "neighbours": {"Sc1": "3 C at 2.26 Å, 9 Sc (3 at 3.11 and 6 at 3.40 Å) and 3 Bi at 3.21 Å", "Sc2": "3 C at 2.34 Å, 3 Ge at 2.91 Å and 9 Sc (3 at 3.11 and 6 at 3.40 Å)", "Ge": "6 Sc at 2.91 Å [distorted trigonal prism]", "C": "6 Sc (3 at 2.26 and 3 at 2.34 Å) [CSc₆ octahedron, angles 85 to 97°]", "Bi": "6 Sc at 3.21 Å and 6 Bi at 3.40 Å [anticuboctahedron]"}, "shortest_distances_of_other_pairs_Å": {"Ge–Ge": 3.4}, "lowest_mixture_of_other_formulas": [{"formula": "Sc2CBi", "space_group": "P6_3/mmc", "share_of_atoms": 0.5, "formation_energy_eV_per_atom": -0.779, "structure_is_from": "OQMD"}, {"formula": "Sc4Ge2C", "space_group": "I4/mmm", "share_of_atoms": 0.438, "formation_energy_eV_per_atom": -0.89, "structure_is_from": "OQMD"}, {"formula": "C", "share_of_atoms": 0.062}], "energy_above_that_mixture_meV_per_atom": 10}, "structure": {"cell": {"a": 3.397, "c": 14.203}, "sites": [["Sc", "2g", 0, 0, 0.3215], ["Sc", "2h", "1/3", "2/3", 0.1516], ["Ge", "1a", 0, 0, 0], ["C", "2i", "2/3", "1/3", 0.2419], ["Bi", "1d", "1/3", "2/3", 0.5]], "relaxed_in": "r²SCAN", "before_relaxation": {"source": "a calculated one from the Open Quantum Materials Database", "space_group": "P-6m2", "cell": {"a": 3.39, "c": 14.345}, "sites": [["Sc", "2g", 0, 0, 0.3214], ["Sc", "2h", "1/3", "2/3", 0.1531], ["Ge", "1a", 0, 0, 0], ["C", "2i", "2/3", "1/3", 0.242], ["Bi", "1d", "1/3", "2/3", 0.5]]}}, "notes_on_the_results": {"notes": ["Through its 3 C, each Sc shares edges with 3 Sc, and corners with 9 Sc (Sc–C–Sc 93 to 177°). That count leaves out Ge and Bi.", "The formation energy is relative to hcp Sc (ferromagnetic in r²SCAN, unlike the real metal; the moments lower that metal by about 40 meV per Sc atom), diamond Ge, graphite and rhombohedral Bi.", "No lower state came from starting with parallel spins."]}, "run_times": {"relaxation_and_ground_state": ["The learned potential PET-MAD, first guess at the structure, which DFT may not use (8 atoms): 14 s on 4 vCPUs (Intel Xeon).", "r²SCAN single point, 5 runs (8 atoms): from 9 s (363 k-points, light settings) to 20 s (900 k-points) on 4 vCPUs (AMD EPYC), summing to 69 s.", "r²SCAN relaxation (8 atoms, 363 k-points, 5 steps): 19 s on 4 vCPUs (AMD EPYC).", "r²SCAN relaxation (8 atoms, 900 k-points, 5 steps): 20 s on 16 vCPUs (AMD EPYC).", "r²SCAN single point with band energies (8 atoms, 432 k-points, bands at 144 k-points): 30 s on 4 vCPUs (AMD EPYC).", "r²SCAN single point with density of states (8 atoms, 162 k-points, 1,296-point k-mesh for the density of states): 22 s on 4 vCPUs (AMD EPYC).", "r²SCAN+SOC single point with density of states (8 atoms, 162 k-points, 1,296-point k-mesh for the density of states): 22 s on 16 vCPUs (AMD EPYC).", "Together these used 21 vCPU-minutes."]}}